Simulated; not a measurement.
{"formula": "C12H26Cl2N2O2", "space_group": "P-1", "property": "effective masses", "method": {"name": "r²SCAN+rVV10 without spin–orbit coupling or phonons, as the bare bands' conductivity masses, averaged over each edge's carriers at 300 K", "program": "The DFT code and BoltzTraP2 26.3.1"}, "notes": ["A carrier's mass is the harmonic mean over directions.", "The distance to the next band is the least at one k-point, among the states within 0.1 eV of the edge.", "Coordinates of k are in the reciprocal axes of the conventional cell.", "The remaining notes are on the crystal's structure and ground state.", "In a crystal of molecules, the gap in r²SCAN+rVV10 was typically 35 to 45% narrower than by G₀W₀ in our tests."], "caution": "Some of these results are doubtful; see the notes after them.", "values": {"electron_mass_mₑ": 1.7, "electron_masses_by_direction_mₑ": {"at 18° from a": 0.92, "at 9° from [110]": 1.4, "normal to the ab plane": 47}, "electron_density_of_states_mass_mₑ": 2.8, "effective_density_of_conduction_states_at_300_K_per_cm3": 1.1e+20, "conduction_bottom_at": "zone-boundary point k = (0.5, 0, 0)", "distance_to_the_next_conduction_band_eV": 0.3, "hole_mass_mₑ": 7.7, "hole_masses_by_direction_mₑ": {"at 16° from the normal to the bc plane": 3.7, "at 10° from b": 11, "at 3° from the normal to the ab plane": 30}, "hole_density_of_states_mass_mₑ": 7.5, "effective_density_of_valence_states_at_300_K_per_cm3": 5.1e+20, "valence_top_at": "zone-boundary point k = (0.5, 0, −0.5)", "distance_to_the_next_valence_band_eV": 0.01}, "structure": {"cell": {"a": 5.702, "b": 7.066, "c": 9.888, "alpha": 104.45, "beta": 95.24, "gamma": 110.03}, "sites": [["C", "2i", 0.0167, 0.035, 0.4338], ["C", "2i", 0.1286, 0.8956, 0.8467], ["C", "2i", 0.1198, 0.7544, 0.7009], ["C", "2i", 0.1654, 0.7666, 0.946], ["C", "2i", 0.2954, 0.6224, 0.8693], ["C", "2i", 0.3268, 0.6707, 0.7276], ["H", "2i", 0.0194, 0.3307, 0.0385], ["H", "2i", -0.0225, 0.9, 0.3405], ["H", "2i", 0.0633, 0.3782, 0.3394], ["H", "2i", 0.0424, 0.0688, 0.1464], ["H", "2i", 0.1674, 0.7617, 0.4955], ["H", "2i", 0.1726, 0.4564, 0.8456], ["H", "2i", 0.2088, 0.1491, 0.4454], ["H", "2i", 0.291, 0.0457, 0.8709], ["H", "2i", 0.2754, 0.8677, 0.0511], ["H", "2i", 0.3475, 0.9865, 0.6225], ["H", "2i", 0.422, 0.4381, 0.6327], ["H", "2i", 0.4773, 0.6466, 0.9314], ["H", "2i", 0.5127, 0.7993, 0.741], ["O", "2i", 0.2966, 0.4975, 0.6096], ["N", "2i", 0.1662, 0.8646, 0.5902], ["Cl", "2i", 0.3596, 0.7269, 0.3004]], "relaxed_in": "r²SCAN+rVV10", "starting_structure": "a measured one from the Crystallography Open Database"}, "ground_state": {"method": "r²SCAN+rVV10", "program": "dft", "energy_above_hull_meV_per_atom": 115, "magnetic_order": "none"}, "notes_on_the_results": {"notes": ["The conduction band comes within 0.02 eV of its bottom at the zone-boundary point k = (0.5, 0, −0.5) too."], "on_the_method": {"known_error": "We have no test on crystals of molecules or on bands as narrow as its holes', whose masses depend strongly on the functional, and whose real carriers often hop as small polarons."}}, "run_times": {"this_property": ["r²SCAN+rVV10 single point with band energies, 6 runs (44 atoms, 36 k-points): from 6 s (bands at 1 k-point) to 21 s (bands at 320 k-points) on 16 vCPUs (AMD EPYC), summing to 98 s.", "BoltzTraP2, band interpolation and Boltzmann transport (44 atoms, 8 bands, 605 irreducible k-points): 9 s on 4 vCPUs (AMD EPYC).", "Together these used 27 vCPU-minutes."]}}